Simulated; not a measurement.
{"formula": "MnInIBr4", "space_group": "C2/m", "property": "electric field gradients and quadrupole couplings", "method": {"name": "r²SCAN+U+rVV10 (U = 1.7 eV on Mn)", "program": "dft", "known_error": "In our tests on 74 crystals, none a known magnet or with a U, 83 quadrupole couplings lay typically 10% from the measured ones, but small ones can be far off, and in four salts with nearly degenerate d orbitals Fe's Mössbauer splittings were mostly 1.6 to 3 times too large."}, "notes": ["The gradients are for atoms at rest. Vzz is the tensor's principal value of largest size. A coupling is the size of eQVzz/h, for the isotope's tabulated quadrupole moment Q (Stone, IAEA, INDC(NDS)-0833, 2021). A site's number counts its element's sites in the structure's order.", "Spin–orbit coupling is left out, which can move the gradients at and beside In and I. In our tests it moved some heavy elements' by next to nothing, and Bi's in Bi₂Se₃ by over half.", "The gradients are those of the magnetic state, whose order, uneven filling of the orbitals or slight distortion can give a site a gradient or an asymmetry that the structure's symmetry forbids. Where it makes a site's atoms differ, the largest is given. An NQR line leaves out the hyperfine field of that order, which would split it.", "The remaining notes are on the crystal's structure and ground state.", "In our tests on five chlorides and bromides, the gap in r²SCAN with a U was up to 1.5 eV too narrow.", "r²SCAN+U+rVV10 can choose the wrong magnetic order, or give one to a crystal that really has none."], "caution": "Some of these results are doubtful; see the notes after them.", "structure": {"cell": {"a": 12.89, "b": 7.711, "c": 11.076, "beta": 113.23}, "sites": [["Mn", "4i", 0.0089, 0, 0.1643], ["In", "4i", 0.3911, 0, 0.6674], ["I", "4i", 0.1735, 0, 0.071], ["Br", "4i", 0.2644, 0, 0.4303], ["Br", "4i", 0.3194, 0, 0.8428], ["Br", "8j", 0.0321, 0.246, 0.7034]], "relaxed_in": "r²SCAN+U+rVV10 (U = 1.7 eV on Mn)", "starting_structure": "a calculated one from the Alexandria database"}, "values": {"sites": {"Mn": {"Vzz_1e21_V_per_m2": -2.59, "asymmetry": 0.4, "isotope": "55Mn", "quadrupole_coupling_size_MHz": 20.7, "highest_NQR_line_MHz": 6.02}, "In": {"Vzz_1e21_V_per_m2": -10.9, "asymmetry": 0.59, "isotope": "115In", "quadrupole_coupling_size_MHz": 203, "highest_NQR_line_MHz": 32.8}, "I": {"Vzz_1e21_V_per_m2": -29.6, "asymmetry": 0.25, "isotope": "127I", "quadrupole_coupling_size_MHz": 492, "highest_NQR_line_MHz": 146}, "Br1": {"Vzz_1e21_V_per_m2": 42.6, "asymmetry": 0.01, "Vzz_axis": "towards a neighbouring In", "isotope": "79Br", "quadrupole_coupling_size_MHz": 318, "highest_NQR_line_MHz": 159}, "Br2": {"Vzz_1e21_V_per_m2": 44.2, "asymmetry": 0.06, "Vzz_axis": "towards a neighbouring In", "isotope": "79Br", "quadrupole_coupling_size_MHz": 330, "highest_NQR_line_MHz": 165}, "Br3": {"Vzz_1e21_V_per_m2": 27.1, "asymmetry": 0.91, "Vzz_axis": "at 57° to its shortest bond (to Mn)", "isotope": "79Br", "quadrupole_coupling_size_MHz": 202, "highest_NQR_line_MHz": 114}}}, "ground_state": {"method": "r²SCAN+U+rVV10", "program": "dft", "energy_above_hull_meV_per_atom": 120, "magnetic_order": "antiferromagnetic"}, "notes_on_the_results": {"notes": ["By Löwdin's projections, Br1's p orbital along the axis of Vzz holds 1.57 electrons, and the two across it 1.92 each on average; Br2's p orbital along the axis of Vzz holds 1.54 electrons, and the two across it 1.92 each on average; Br3's p orbital along the axis of Vzz holds 1.64 electrons, and the two across it 1.89 each on average. These counts move charge from anions to cations, so they compare only between sites with like neighbours, and to about 0.03 electron. In our tests such counts followed large changes of a gradient, but not always those of about 10%.", "Where the asymmetry is near 1, Vzz's sign and axis say little.", "The remaining notes are on the crystal's structure and ground state.", "The crystal's relaxation moved far from the starting structure."]}, "run_times": {"this_property": ["r²SCAN+U+rVV10 single point with electric field gradients (14 atoms, 75 k-points, spin-polarised): 91 s on 16 vCPUs (Intel Xeon).", "r²SCAN+U+rVV10 single point (14 atoms, 75 k-points, spin-polarised): 81 s on 16 vCPUs (Intel Xeon).", "Together these used 46 vCPU-minutes."]}}